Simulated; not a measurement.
{"formula": "La2Co2Ni15", "space_group": "R-3m", "property": "plasma frequency and Fermi velocity", "method": {"name": "r²SCAN", "program": "The DFT code and BoltzTraP2 26.3.1", "known_error": "In our tests on 28 metals, its plasma frequencies missed the measured ones by 13% in the median and were mostly too high, most of all in the magnets Fe and FeSn, at 1.7 and 2.6 times the measured."}, "notes": ["BoltzTraP2 interpolated the bands from 2128 irreducible k-points. The sums over the Fermi surface are at 300 K, without spin–orbit coupling. The plasma frequency is Drude's, unscreened. All electrons are taken to have one mean free path λ, which isn't calculated. Correlations that make electrons heavier are left out.", "These are the figures of the magnetic order that is given, and can change much with that order.", "The remaining notes are on the crystal's structure and ground state.", "r²SCAN puts the magnetic metals Cr, Fe and Co too low in energy beside many of their compounds, so one that has been made can seem unstable, most of all where that element is among its competing phases.", "r²SCAN can give a metal moments that are too large, or that the real one lacks, and can choose the wrong order."], "values": {"plasma_frequency_eV": 2.91, "rms_fermi_velocity_1e5_m_per_s": 2.15, "resistivity_times_mean_free_path_1e-16_ohm_m2": 16.9, "lowest_plasma_frequency_eV": 2.89, "highest_plasma_frequency_eV": 2.95, "resistivity_times_mean_free_path_along_best_axis_1e-16_ohm_m2": 15.9, "resistivity_times_mean_free_path_along_worst_axis_1e-16_ohm_m2": 17.5, "spin_polarisation_of_current_percent": 54}, "structure": {"cell": {"a": 8.343, "c": 12.109}, "sites": [["La", "6c", 0, 0, 0.3426], ["Co", "6c", 0, 0, 0.0947], ["Ni", "9d", 0.5, 0, 0.5], ["Ni", "18f", 0.287, 0, 0], ["Ni", "18h", 0.1636, 0.8364, 0.1762]], "relaxed_in": "r²SCAN", "starting_structure": "a calculated one from the Alexandria database"}, "ground_state": {"method": "r²SCAN", "program": "dft", "energy_above_hull_meV_per_atom": 39, "magnetic_order": "ferromagnetic"}, "notes_on_the_results": {"notes": ["The plasma frequency is 2.89 eV in the ab plane and 2.95 along c, with a root mean square of 2.91.", "The resistivity times λ is 17.5 × 10⁻¹⁶ Ω m² in the ab plane and 15.9 along c, with a harmonic mean of 16.9.", "The mean plasma frequency is 2.55 eV for the majority spin and 1.40 eV for the minority spin, which add in squares. In these sums the two spins have 0.15 and 0.75 states per eV and atom, with root-mean-square velocities of 4.56 and 1.13 × 10⁵ m/s. With one relaxation time, the current's spin polarisation is 54%, in favour of the majority spin."]}, "run_times": {"this_property": ["r²SCAN single point with band energies, 25 runs (19 atoms, 400 k-points, spin-polarised): from 27 s (bands at 50 k-points) to 2.2 min (bands at 224 k-points) on 16 vCPUs (Intel Xeon), summing to 34 min.", "BoltzTraP2, band interpolation and Boltzmann transport, 5 runs (19 atoms, 26 bands): from 9 s (290 irreducible k-points) to 40 s (2,128 irreducible k-points) on 4 vCPUs (Intel Xeon), summing to 81 s.", "Together these used 9.1 vCPU-hours."]}}